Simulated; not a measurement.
{"formula": "TaNb4Sn", "space_group": "C2/m", "property": "electric field gradients and quadrupole couplings", "method": {"name": "r²SCAN", "program": "dft", "known_error": "In our tests on 74 crystals, 83 quadrupole couplings of various elements lay typically 10% from the measured ones, and within 25% four times in five, though small ones can be far off."}, "notes": ["The gradients are for atoms at rest. Vzz is the tensor's principal value of largest size. A coupling is the size of eQVzz/h, for the isotope's tabulated quadrupole moment Q (Stone, IAEA, INDC(NDS)-0833, 2021). A site's number counts its element's sites in the structure's order.", "Spin–orbit coupling is left out, which can move the gradients at and beside Ta and Sn. In our tests it moved some heavy elements' by next to nothing, and Bi's in Bi₂Se₃ by over half."], "caution": "Some of these results are doubtful; see the notes after them.", "structure": {"cell": {"a": 10.142, "b": 3.467, "c": 6.654, "beta": 106.94}, "sites": [["Ta", "2a", 0, 0, 0], ["Nb", "4i", 0.3234, 0, 0.677], ["Nb", "4i", 0.3356, 0, 0.164], ["Sn", "2c", 0, 0, 0.5]], "relaxed_in": "r²SCAN", "starting_structure": "a calculated one from the Alexandria database"}, "values": {"sites": {"Ta": {"Vzz_1e21_V_per_m2": 20.3, "asymmetry": 0.34, "isotope": "181Ta", "quadrupole_coupling_size_MHz": 1557, "highest_NQR_line_MHz": 330}, "Nb1": {"Vzz_1e21_V_per_m2": -5.1, "asymmetry": 0.66, "Vzz_axis": "at 79° to its shortest bond (to Nb)", "isotope": "93Nb", "quadrupole_coupling_size_MHz": 39.4, "highest_NQR_line_MHz": 6.33}, "Nb2": {"Vzz_1e21_V_per_m2": -2.36, "asymmetry": 0.91, "Vzz_axis": "at 44° to its shortest bond (to Nb)", "isotope": "93Nb", "quadrupole_coupling_size_MHz": 18.3, "highest_NQR_line_MHz": 2.83}, "Sn": {"Vzz_1e21_V_per_m2": -6.25, "asymmetry": 0.06}}}, "ground_state": {"method": "r²SCAN", "program": "dft", "energy_above_hull_meV_per_atom": 118, "magnetic_order": "none"}, "notes_on_the_results": {"notes": ["By Löwdin's projections, Nb1's d orbitals hold 4.35 electrons, and dxy + dx²−y² − (dxz + dyz)/2 − dz² is −0.04, with z along the axis of Vzz; Nb2's d orbitals hold 4.39 electrons, and dxy + dx²−y² − (dxz + dyz)/2 − dz² is −0.16, with z along the axis of Vzz. These counts move charge from anions to cations, so they compare only between sites with like neighbours, and to about 0.03 electron. A positive imbalance makes Vzz more positive, but uneven p orbitals, which aren't counted, often outweigh it.", "At Ta and Sn, a coarser mesh of k-points may change the gradient by up to a quarter, or by 0.04 × 10²¹ V/m² where it is small.", "Where the asymmetry is near 1, Vzz's sign and axis say little."]}, "run_times": {"this_property": ["r²SCAN single point with electric field gradients, 2 runs (6 atoms): 19 s (3,888 k-points) and 19 s (1,800 k-points) on 16 vCPUs.", "r²SCAN single point (6 atoms, 784 k-points): 62 s on 4 vCPUs (Intel Xeon).", "Together these used 14 vCPU-minutes."]}}